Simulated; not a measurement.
{"formula": "GdYRu2Si4", "space_group": "Pm", "property": "Mössbauer parameters", "of": {"nucleus": "99Ru"}, "method": {"name": "r²SCAN", "program": "dft", "known_error": "In our tests its isomer shifts missed 11 measured ones by 0.06 mm/s on average, of a range of 1.9."}, "notes": ["The parameters are for atoms at rest. Velocities are for the γ ray of 89.4 keV. The coupling is eQVzz, for the excited level's tabulated quadrupole moment Q of +231 mb (Stone, IAEA, INDC(NDS)-0833, 2021). A site's number counts its element's sites in the structure's order.", "The hyperfine field rests on the calculated magnetic order, leaves out its orbital and dipolar parts, which can be as large, and isn't given as a value. In our tests on two oxides, with parallel spins, it was 0.9 and 2.9 times the measured one.", "The isomer shift is against Ru metal, from the density at the nucleus by a straight line that is fitted to the measured shifts of 11 sites. Four of those are complex ions, which we calculated in salts of our own choice. We haven't compared this nucleus's calculated couplings with measured ones.", "Spin–orbit coupling is left out, which can move the gradients at and beside Gd. In our tests it moved some heavy elements' by next to nothing, and Bi's in Bi₂Se₃ by over half.", "The gradients are those of the magnetic state, whose order, uneven filling of the orbitals or slight distortion can give a site a gradient or an asymmetry that the structure's symmetry forbids.", "The remaining notes are on the crystal's structure and ground state.", "r²SCAN can choose the wrong magnetic order in a metal."], "caution": "The crystal's structure or ground state is in some doubt; see the notes after the results.", "values": {"sites": {"Ru1": {"isomer_shift_mm_per_s": -0.24, "quadrupole_coupling_mm_per_s": -0.26, "Vzz_1e21_V_per_m2": -3.41, "asymmetry": 0.66, "Vzz_axis": "at 62° to its shortest bond (to Si)", "contact_hyperfine_field_T": null}, "Ru2": {"isomer_shift_mm_per_s": -0.23, "quadrupole_coupling_mm_per_s": -0.27, "Vzz_1e21_V_per_m2": -3.44, "asymmetry": 0.64, "Vzz_axis": "at 60° to its shortest bond (to Si)", "contact_hyperfine_field_T": null}}, "mean_isomer_shift_mm_per_s": -0.23}, "structure": {"cell": {"a": 4.426, "b": 4.008, "c": 8.173, "beta": 101.72}, "sites": [["Gd", "1a", 0, 0, 0], ["Y", "1b", 0.1663, 0.5, 0.4023], ["Ru", "1a", 0.6996, 0, 0.5855], ["Ru", "1b", 0.465, 0.5, 0.8141], ["Si", "1a", 0.2472, 0, 0.6905], ["Si", "1a", 0.6165, 0, 0.2914], ["Si", "1b", 0.5485, 0.5, 0.1095], ["Si", "1b", 0.9176, 0.5, 0.7093]], "relaxed_in": "r²SCAN", "starting_structure": "a calculated one from the Open Quantum Materials Database"}, "ground_state": {"method": "r²SCAN", "program": "dft", "energy_above_hull_meV_per_atom": 0, "magnetic_order": "ferromagnetic", "kind_of_order_is_decided_in_this_method": false}, "notes_on_the_results": {"notes": ["At Ru1 the calculation gives a contact hyperfine field of −1.2 T, counted as positive along the crystal's net spin moment.", "At Ru2 the calculation gives a contact hyperfine field of −4.9 T, counted as positive along the crystal's net spin moment.", "The remaining notes are on the crystal's structure and ground state.", "The magnetic order is undecided, since the lowest states are too close to rank with confidence."]}, "run_times": {"this_property": ["r²SCAN single point with electric field gradients, 2 runs (8 atoms, spin-polarised): 5.5 min (2,660 k-points) and 8.5 min (1,344 k-points) on 16 vCPUs.", "r²SCAN single point, with its SCF unconverged (8 atoms, 600 k-points, spin-polarised): 4.7 min on 16 vCPUs (Intel Xeon).", "r²SCAN single point (8 atoms, 600 k-points, spin-polarised): 12 min on 16 vCPUs (Intel Xeon).", "Together these used 8.1 vCPU-hours."]}}